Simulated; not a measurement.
{"title": "Inhibitor's displacement, on hydroxylated α-Al₂O₃(0001), with 15.3 bridging OH per nm²: first SiMe₃(NMe₂) binds at O–H and loses NMe₂ as HNMe₂; and in this step H₂O displaces the grafted silyl group, which leaves with OH", "sort": "inhibitor's displacement", "process": "Steps of this sort occur in area-selective deposition. These molecules and this surface are one of many combinations that were calculated for comparison, and need not be a working process.", "equation": "O–SiMe₃* + H₂O → O–H* + SiMe₃(OH)", "notation": "A star marks what is bound to the surface. The atoms before a grafted atom count the surface's hydrogens that its ligands have taken, and it may be bonded to more. Me is methyl and NMe₂ is dimethylamido.", "surface": "hydroxylated α-Al₂O₃(0001), with 15.3 bridging OH per nm², carrying the product of O–H* + SiMe₃(NMe₂) → O–SiMe₃* + HNMe₂. Its Si atom is bonded to one O of the face's own", "molecules": ["SiMe₃(NMe₂), (dimethylamino)trimethylsilane (DMATMS)", "H₂O, water"], "series": [{"series": "on several surfaces: first SiMe₃(NMe₂) binds at X–H and loses NMe₂ as HNMe₂; and in this step H₂O displaces the grafted silyl group, which leaves with OH", "what_changes": "the surface", "here": "hydroxylated α-Al₂O₃(0001), with 15.3 bridging OH per nm²"}, {"series": "on hydroxylated α-Al₂O₃(0001), with 15.3 bridging OH per nm²: first SiMe₃(NMe₂) binds at O–H and loses NMe₂ as HNMe₂; and in this step HY displaces the grafted silyl group, which leaves with Y", "what_changes": "the molecule HY", "here": "H₂O"}], "method": {"slab": "The slab was cut from the bulk crystal, with 4 Al–O₃–Al layers, of which the lowest is held. Each outer Al was replaced by three H. Its back is bare and relaxed. The cell has r²SCAN+rVV10's own lattice constants. For this record DFT relaxed all but the 35 held atoms of the slab's 166 (Al₄₉SiC₃H₂₉O₈₄), in a periodic cell of 12.58 by 12.58 Å at 120° (1.37 nm²) that is 25 Å high.", "dft": "Plane-wave PAW DFT in our DFT code, with a cutoff of 540 eV (around which the plane waves fade out), the Γ point alone, Gaussian smearing of 0.01 eV and a dipole correction. Each gas is one molecule in a box, at the same cutoff. Structures were converged on r²SCAN+rVV10's own forces, to 0.03 eV/Å unless a doubt says otherwise, by our optimiser, in which a learned potential only chooses the next point. Each energy is then a single point with a search for lower electronic states, magnetic ones included. The values in HSE06-D3(BJ), rev-vdW-DF2, RPBE and ωB97M-V are such single points on r²SCAN+rVV10's structures, and not those methods' own minima or saddles. RPBE has no dispersion term, so can put a state that dispersion binds, as it does a large adsorbed molecule, far too high.", "search": "Paths were searched with the potential PET-MAD (PET-MAD-S 1.6, learned from r²SCAN without spin), with D3(BJ) added. From 1 choice of reacting atoms it relaxed 224 poses with the bonds half made, tried to climb from 33 of them to saddles, and drove the bonds from 20 other starts, and found 18 paths, repeats included. A second learned potential made 147 further searches for saddles and relaxed 200 poses of the adsorbed gas. One of the lowest paths was then tried in DFT. Each saddle has a negative curvature in DFT, and was followed down on both sides. A lower path, or another reaction altogether, may exist. Any barrier between the gas and the path's start wasn't searched for in DFT.", "zero_point_terms": "They are harmonic, from the vibrations of 19 atoms at and around the reacting bonds, with all the others held. Each is for r²SCAN+rVV10's own states, and needn't suit a method whose value is between others.", "warnings": "The optimiser's points go through the program's interface for dynamics, which can warn of a trajectory's energy whenever the search jumps to an unrelated structure. A real change of electronic state at a given structure shows against its single point, and is then listed as a doubt."}, "known_errors": ["This sort of step hasn't been checked against measurements. Where 17 of our saddles' energies from the gas were set against experiments, mostly for small molecules on silicon and metals, r²SCAN+rVV10 was off by 0.38 eV on average (70% of their mean size), and too low in 16. On the same structures the error was 0.30 eV (55%) in rev-vdW-DF2, 0.28 eV (51%) in RPBE.", "In 97 random steps of this kind, searched with one potential, a second search with twice the tries found a path more than 0.1 eV lower, or one with no barrier, in 16, where barriers averaged 0.9 eV. Three slower ones hadn't ended, and neither search can find a mechanism that wasn't among its routes.", "On our structures, mostly of non-metals, VASP's single points repeated 133 of r²SCAN+rVV10's barriers to 0.008 eV on average (1% of their mean size), and 159 reaction energies to 0.012 eV (1%). A finer k-mesh moved such values by under 0.01 eV on average (under 1%), and by 0.17 eV at most.", "Energies are electronic ones, extrapolated to no smearing, with no zero-point, thermal or entropy terms and no spin–orbit coupling. They hold for this slab and coverage, and the slab's size wasn't varied for this case."], "doubts": ["Some of these results are doubtful; see the notes after them."], "reacting_bonds": {"site_and_mechanism": "across the silyl group's Si–O bond", "bonds_to_form": ["H168–O114", "Si154–O167"], "bonds_to_break": ["Si154–O114"], "bonds_free_to_break_or_stay": ["H168–O167"]}, "outcome": "One saddle was found on the path.", "values": [{"quantity": "barrier, with further reactions", "definition": "The energy of the saddle less that of the path's start. It isn't that of the equation as written, since other bonds have changed too (in the saddle, Al100–O114 parted).", "eV": {"r²SCAN+rVV10": 2.04, "HSE06-D3(BJ)": 2.06, "rev-vdW-DF2": 1.94, "RPBE": 1.87, "ωB97M-V": 2.11}, "agreement": "The slab's 4 methods with dispersion span 0.17 eV, or 8% of r²SCAN+rVV10's value.", "zero_point_term_to_add_eV": {"r²SCAN+rVV10": -0.06}}, {"quantity": "saddle's energy from the gas, with further reactions", "definition": "The energy of the saddle less that of the reactants apart. It's negative where the saddle lies below the gas's level. It isn't that of the equation as written, since other bonds have changed too (in the saddle, Al100–O114 parted).", "eV": {"r²SCAN+rVV10": 1.36, "HSE06-D3(BJ)": 1.43, "rev-vdW-DF2": 1.33, "RPBE": 1.69, "ωB97M-V": 1.49}, "agreement": "The slab's 4 methods with dispersion agree on the sign, and span 0.16 eV, or 12% of r²SCAN+rVV10's value. RPBE, without dispersion, has the same sign as r²SCAN+rVV10.", "zero_point_term_to_add_eV": {"r²SCAN+rVV10": 0.04}}, {"quantity": "reverse barrier, with further reactions", "definition": "The energy of the saddle less that of the path's end. It isn't that of the equation as written, since other bonds have changed too (in the saddle, Al100–O114 parted).", "eV": {"r²SCAN+rVV10": 2.11, "HSE06-D3(BJ)": 2.11, "rev-vdW-DF2": 2.06, "RPBE": 2.56, "ωB97M-V": 2.1}, "agreement": "The slab's 4 methods with dispersion span 0.05 eV, or 2% of r²SCAN+rVV10's value.", "zero_point_term_to_add_eV": {"r²SCAN+rVV10": -0.04}}, {"quantity": "adsorption energy", "definition": "The energy of the path's start less that of the reactants apart. It's negative where the gas binds, before it reacts. Only places near the reacting sites were searched.", "eV": {"r²SCAN+rVV10": -0.67, "HSE06-D3(BJ)": -0.63, "rev-vdW-DF2": -0.61, "RPBE": -0.18, "ωB97M-V": -0.62}, "agreement": "The slab's 4 methods with dispersion agree on the sign, and span 0.06 eV, or 9% of r²SCAN+rVV10's value. RPBE, without dispersion, has the same sign as r²SCAN+rVV10.", "zero_point_term_to_add_eV": {"r²SCAN+rVV10": 0.1}}, {"quantity": "reaction energy", "definition": "The energy of the products apart less that of the reactants apart. It's negative where the step releases energy. The surface after was relaxed from this path's end, and may not be in its lowest form.", "eV": {"r²SCAN+rVV10": 0.13, "HSE06-D3(BJ)": 0.27, "rev-vdW-DF2": 0.08, "RPBE": -0.77, "ωB97M-V": 0.24}, "agreement": "The slab's 4 methods with dispersion agree on the sign, and span 0.19 eV, or 146% of r²SCAN+rVV10's value. RPBE, without dispersion, has the opposite sign to r²SCAN+rVV10.", "zero_point_term_to_add_eV": {"r²SCAN+rVV10": 0.02}}, {"quantity": "reaction energy to the lowest product found", "definition": "The same equation's energy, to the lowest product of a separate search over sites and conformers, which a learned potential proposed and DFT relaxed. No path to that product was calculated. This case's series take this value. Its route or site, before it relaxed: across the silyl group's Si–O bond. In it O114 is bonded to H168, Al110 and Al100; H168 is bonded to O114.", "eV": {"r²SCAN+rVV10": 0.07, "HSE06-D3(BJ)": 0.22, "rev-vdW-DF2": 0.02, "RPBE": -0.85, "ωB97M-V": 0.17}, "agreement": "The slab's 4 methods with dispersion agree on the sign, and span 0.20 eV. RPBE, without dispersion, has the opposite sign to r²SCAN+rVV10."}, {"quantity": "reaction energy before anything leaves", "definition": "The energy of the path's end less that of the reactants apart.", "eV": {"r²SCAN+rVV10": -0.75, "HSE06-D3(BJ)": -0.68, "rev-vdW-DF2": -0.73, "RPBE": -0.88, "ωB97M-V": -0.61}, "agreement": "The slab's 4 methods with dispersion agree on the sign, and span 0.14 eV, or 19% of r²SCAN+rVV10's value. RPBE, without dispersion, has the same sign as r²SCAN+rVV10.", "zero_point_term_to_add_eV": {"r²SCAN+rVV10": 0.08}}, {"quantity": "desorption energy of what leaves", "definition": "The energy of the products apart less that of the path's end. It includes the surface's relaxation afterwards, and no barrier to it was searched for.", "eV": {"r²SCAN+rVV10": 0.87, "HSE06-D3(BJ)": 0.95, "rev-vdW-DF2": 0.81, "RPBE": 0.11, "ωB97M-V": 0.85}, "agreement": "The slab's 4 methods with dispersion agree on the sign, and span 0.14 eV, or 16% of r²SCAN+rVV10's value. RPBE, without dispersion, has the same sign as r²SCAN+rVV10.", "zero_point_term_to_add_eV": {"r²SCAN+rVV10": -0.07}}], "notes": ["Si154–O114 parted between intermediate 1 and the path's end, along a rough scan that rose by 0.01 eV at most and stayed below the highest saddle.", "Where two minima follow each other on the path, the saddle between them wasn't located. They can differ in conformation or in bonding.", "No rate is given, since the barrier or the vibrations that were calculated don't support one."], "states": {"about": "All of these are r²SCAN+rVV10's, unless a key names another method. An atom's number is its place in the cell, and a bonded neighbour is any atom within about 1.3 times the sum of the covalent radii, which at a saddle can be a mere contact. Energies count from the surface before the step, with any arriving gas far away. An imaginary wavenumber is from DFT's curvature along a direction that the optimiser's model gave, so its size is a lower limit. Stiff vibrations are the harmonic ones above 1300 cm⁻¹, of the atoms around the reacting bonds alone. A slab's gap and edges are those of the whole thin slab at its k-points, surface states and underside included, so they aren't the material's own. Where a molecule has no bound empty level, its LUMO is a state of its box. The dipole is the whole cell's, and is positive where its positive end is on top.", "in_order": [{"state": "the surface before the step", "is": "a minimum", "lengths_Å": {"Si154–O114": 1.65}, "bonded_neighbours_Å": {"O114": "Si154 1.65, Al110 1.85, Al100 2.07", "Si154": "O114 1.65, C163 1.88, C159 1.88, C155 1.89"}, "bader_charges_e": {"O114": -1.7, "Si154": 3.05}, "gap_eV": {"r²SCAN+rVV10": 5.03, "HSE06-D3(BJ)": 5.72}, "band_edges_from_the_vacuum_eV": {"r²SCAN+rVV10": {"highest_filled": -5.69, "lowest_empty": -0.66}, "HSE06-D3(BJ)": {"highest_filled": -6.45, "lowest_empty": -0.73}}, "dipole_e_Å": 0.74}, {"state": "the arriving gas", "is": "a molecule of H₂O", "lengths_Å": {"H168–O167": 0.96}, "stiff_vibrations_per_cm": [1642, 3811, 3913], "bonded_neighbours_Å": {"O167": "H168 0.96, H169 0.96", "H168": "O167 0.96"}, "bader_charges_e": {"O167": -1.13, "H168": 0.57}, "homo_lumo_gap_eV": {"r²SCAN+rVV10": 7.22, "HSE06-D3(BJ)": 7.97}}, {"state": "the path's start", "is": "a minimum", "energy_eV": -0.67, "lengths_Å": {"H168–O114": 4.75, "Si154–O167": 4.23, "Si154–O114": 1.65, "H168–O167": 0.96}, "bonded_neighbours_Å": {"O114": "Si154 1.65, Al110 1.85, Al100 2.08", "Si154": "O114 1.65, C163 1.88, C159 1.88, C155 1.89", "O167": "H168 0.96, H169 0.99", "H168": "O167 0.96"}, "bader_charges_e": {"O114": -1.7, "Si154": 3.05, "O167": -1.23, "H168": 0.57, "sum over the atoms from the gas": -0.03}, "gap_eV": {"r²SCAN+rVV10": 5.03, "HSE06-D3(BJ)": 5.71}, "dipole_e_Å": 0.77}, {"state": "the saddle", "is": "a saddle", "energy_eV": 1.36, "lengths_Å": {"H168–O114": 1.02, "Si154–O167": 2.26, "Si154–O114": 1.78, "H168–O167": 1.56}, "angles_deg": {"Si154–O114–H168": 88, "O167–H168–O114": 139, "O114–Si154–O167": 73, "H168–O167–Si154": 60}, "imaginary_wavenumber_per_cm": 169, "bonded_neighbours_Å": {"O114": "H168 1.02, Si154 1.78, Al110 1.95", "Si154": "O114 1.78, O167 2.26, C163 1.88, C155 1.89, C159 1.91", "O167": "H169 0.96, Si154 2.26", "H168": "O114 1.02"}, "bader_charges_e": {"O114": -1.55, "Si154": 3.01, "O167": -1.27, "H168": 0.63}, "gap_eV": {"r²SCAN+rVV10": 4.85, "HSE06-D3(BJ)": 5.5}, "dipole_e_Å": 0.32, "other_bonds_since_the_reactants": "Al100–O114 parted"}, {"state": "intermediate 1", "is": "a minimum", "energy_eV": 1.17, "lengths_Å": {"H168–O114": 0.98, "Si154–O167": 1.81, "Si154–O114": 1.93, "H168–O167": 2.09}, "other_bonds_since_the_reactants": "Al100–O114 parted"}, {"state": "the path's end", "is": "a minimum", "energy_eV": -0.75, "lengths_Å": {"H168–O114": 0.96, "Si154–O167": 1.65, "Si154–O114": 4.45, "H168–O167": 3.77}, "bonded_neighbours_Å": {"O114": "H168 0.96, Al110 1.81, Al100 1.93", "Si154": "O167 1.65, C163 1.86, C155 1.87, C159 1.88", "O167": "H169 1.00, Si154 1.65", "H168": "O114 0.96"}, "bader_charges_e": {"O114": -1.47, "Si154": 3.05, "O167": -1.51, "H168": 0.58}, "gap_eV": {"r²SCAN+rVV10": 5.16, "HSE06-D3(BJ)": 5.83}, "dipole_e_Å": 0.64}, {"state": "the surface after the step", "is": "a minimum", "lengths_Å": {"H168–O114": 0.96}, "stiff_vibrations_per_cm": [3752], "bonded_neighbours_Å": {"O114": "H168 0.96, Al110 1.81, Al100 1.93", "H168": "O114 0.96"}, "bader_charges_e": {"O114": -1.47, "H168": 0.58}, "gap_eV": {"r²SCAN+rVV10": 5.11, "HSE06-D3(BJ)": 5.82}, "band_edges_from_the_vacuum_eV": {"r²SCAN+rVV10": {"highest_filled": -5.72, "lowest_empty": -0.61}, "HSE06-D3(BJ)": {"highest_filled": -6.48, "lowest_empty": -0.66}}, "dipole_e_Å": 0.72}, {"state": "the leaving gas", "is": "a molecule of SiC₃H₁₀O", "lengths_Å": {"Si154–O167": 1.66}, "bonded_neighbours_Å": {"Si154": "O167 1.66, C163 1.86, C159 1.87, C155 1.87", "O167": "H169 0.96, Si154 1.66"}, "bader_charges_e": {"Si154": 3.05, "O167": -1.43}, "homo_lumo_gap_eV": {"r²SCAN+rVV10": 6.59, "HSE06-D3(BJ)": 6.97}}]}, "structures": {"about": "Positions in Å of the reacting groups and the atoms that hold them, with the vacuum along +z. The slab is periodic in its plane, so two bonded atoms may be printed a cell apart. The minima and saddles are r²SCAN+rVV10's.", "the path's start": "Al100 1.82 5.17 11.41; Al110 2.68 7.78 11.76; O114 1.63 6.68 12.82; Si154 1.68 6.67 14.47; C155 0.91 5.15 15.28; H156 1.49 4.23 15.14; H157 0.92 5.35 16.36; H158 -0.13 4.96 15.00; C159 3.39 6.76 15.26; H160 3.83 7.76 15.18; H161 4.09 6.02 14.87; H162 3.26 6.56 16.33; C163 0.75 8.10 15.27; H164 1.17 9.05 14.95; H165 0.91 8.03 16.35; H166 -0.32 8.08 15.10; O167 -2.52 6.62 14.90; H168 -2.11 6.41 15.74; H169 -1.90 6.34 14.18", "the saddle": "Al100 1.82 5.09 11.27; Al110 2.72 7.83 11.79; O114 1.81 6.89 13.23; Si154 2.16 6.77 14.96; C155 1.09 5.43 15.74; H156 1.61 4.46 15.78; H157 0.87 5.72 16.78; H158 0.12 5.29 15.25; C159 3.85 5.90 15.19; H160 4.76 6.45 14.95; H161 3.91 4.91 14.73; H162 3.88 5.76 16.28; C163 2.56 8.40 15.81; H164 2.30 9.22 15.14; H165 3.62 8.48 16.08; H166 1.96 8.51 16.70; O167 0.19 7.85 14.76; H168 0.93 7.34 13.48; H169 -0.55 7.27 14.95", "the path's end": "Al100 1.80 5.20 11.42; Al110 2.73 7.79 11.73; O114 1.63 6.68 12.66; Si154 -1.07 7.06 16.17; C155 0.23 5.73 16.07; H156 0.86 5.89 15.18; H157 0.90 5.75 16.94; H158 -0.21 4.73 16.02; C159 -0.22 8.72 15.98; H160 -0.92 9.50 15.66; H161 0.60 8.66 15.25; H162 0.22 9.05 16.92; C163 -2.00 7.02 17.78; H164 -2.77 7.79 17.81; H165 -1.34 7.18 18.64; H166 -2.50 6.05 17.92; O167 -2.19 6.83 14.98; H168 0.84 7.22 12.77; H169 -1.82 6.44 14.14"}, "notes_on_the_results": {"doubts": ["By the saddle, Al100–O114 parted too. The equation doesn't show that, and the energies include it."]}, "run_times": ["search for the lowest product with the learned potential PET-MAD and D3(BJ), 2 runs (169 to 176 atoms): 472 to 806 s each on 16 vCPUs (AMD EPYC).", "first guesses at the step's saddles with the learned potential PET-MAD and D3(BJ), 2 runs (169 to 176 atoms): 405 to 742 s each on 16 vCPUs (AMD EPYC, Intel Xeon).", "relaxations with a learned potential, and not DFT, 3 runs (154 to 169 atoms): 24 to 52 s each on one shared H100.", "checks of the proposed structures with the learned potential PET-MAD and D3(BJ), 3 runs (169 to 176 atoms): 50 to 1,219 s each on 8 vCPUs (AMD EPYC, Intel Xeon).", "r²SCAN+rVV10 relaxation in our DFT code, with the learned potential PET-MAD choosing the steps, 13 runs (154 to 169 atoms): 35 to 81 s each on 16 vCPUs (AMD EPYC).", "r²SCAN+rVV10 single point in our DFT code, with a search for lower electronic states, 17 runs (154 to 169 atoms): 46 to 116 s each on 16 vCPUs (AMD EPYC, Intel Xeon).", "r²SCAN+rVV10 relaxation of a molecule in our DFT code, with the learned potential PET-MAD choosing the steps, 3 runs (3 to 22 atoms): 12 to 62 s each on 8 vCPUs (AMD EPYC).", "r²SCAN+rVV10 single point of a molecule in our DFT code, with a search for lower electronic states, 3 runs (3 to 22 atoms): 15 to 79 s each on 8 vCPUs (AMD EPYC).", "search for the step's paths with the learned potential PET-MAD and D3(BJ) (169 atoms): 6,901 s on 16 vCPUs (Intel Xeon).", "searches for saddles and their ends with a learned potential, and not DFT, 3 runs (169 atoms): 30 to 206 s each on one shared H100.", "turning groups about their bonds, with no energies: 6 s on 4 vCPUs (AMD EPYC).", "r²SCAN+rVV10 search for saddles and their ends in our DFT code, with the learned potential PET-MAD choosing the steps (169 atoms): 675 s on 16 vCPUs (AMD EPYC).", "rev-vdW-DF2 single point in our DFT code, with a search for lower electronic states, 2 runs (154 to 166 atoms): 45 to 60 s each on 16 vCPUs (AMD EPYC).", "RPBE single point in our DFT code, with a search for lower electronic states, 2 runs (154 to 166 atoms): 24 to 36 s each on 16 vCPUs (AMD EPYC, Intel Xeon).", "HSE06-D3(BJ) single point in our DFT code, with a search for lower electronic states, 2 runs (154 to 166 atoms): 12 to 13 s each on one H200.", "ωB97M-V single point in our DFT code, with a search for lower electronic states (154 atoms): 20 s on one H200.", "rev-vdW-DF2 single point of a molecule in our DFT code, with a search for lower electronic states, 2 runs (3 to 15 atoms): 11 to 18 s each on 8 vCPUs (AMD EPYC).", "RPBE single point of a molecule in our DFT code, with a search for lower electronic states, 2 runs (3 to 15 atoms): 6 to 17 s each on 8 vCPUs (AMD EPYC).", "HSE06-D3(BJ) single point of a molecule in our DFT code, with a search for lower electronic states, 2 runs (3 to 15 atoms): 12 to 37 s each on 8 vCPUs (AMD EPYC).", "ωB97M-V single point of a molecule in our DFT code, with a search for lower electronic states, 2 runs (3 to 15 atoms): 34 to 102 s each on 8 vCPUs (AMD EPYC).", "ωB97M-V single point in our DFT code, with a search for lower electronic states (166 atoms): 23 s on one H100.", "rev-vdW-DF2 single points on 4 structures in our DFT code, with a search for lower electronic states (169 atoms): 249 s on 16 vCPUs (AMD EPYC).", "RPBE single points on 4 structures in our DFT code, with a search for lower electronic states (169 atoms): 208 s on 16 vCPUs (AMD EPYC).", "HSE06-D3(BJ) single points on 4 structures in our DFT code, with a search for lower electronic states (169 atoms): 47 s on one H200.", "ωB97M-V single points on 4 structures in our DFT code, with a search for lower electronic states (169 atoms): 80 s on one H200.", "r²SCAN+rVV10 force constants by finite differences in our DFT code, 5 runs (154 to 169 atoms): 244 to 1,338 s each on 16 vCPUs (AMD EPYC).", "r²SCAN+rVV10 force constants by finite differences in our DFT code, 2 runs (3 to 15 atoms): 35 to 455 s each on 8 vCPUs (AMD EPYC)."]}